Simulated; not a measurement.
{"formula": "Ag2FeInO4", "space_group": "P-3m1", "property": "effective masses", "method": {"name": "r²SCAN+U without spin–orbit coupling or phonons, as the bare bands' conductivity masses, averaged over each edge's carriers at 300 K", "program": "The DFT code and BoltzTraP2 26.3.1", "known_error": "We have no test on magnets, whose masses depend strongly on the functional and the U."}, "notes": ["A carrier's mass is the harmonic mean over directions.", "The distance to the next band is the least at one k-point, among the states within 0.1 eV of the edge.", "The masses are averaged over magnetic domains.", "Spin–orbit coupling on its heavy atoms can change the masses markedly.", "The moments are held in their order, which a real crystal may have lost at 300 K. Another order, even of nearly the same energy, can halve or double a heavy mass.", "The magnetic cell is 4 times as large as the crystal's primitive cell. That folds the bands, so the next band can be the same one, brought from another wavevector.", "These masses can depend strongly on the U, and with the same U two codes differed by a quarter in one of our tests. Real carriers in such a crystal may hop as small polarons, which are left out.", "The remaining notes are on the crystal's structure and ground state.", "In our tests on oxides, the gap in r²SCAN with a U missed measured ones by 0.5 eV on average, and was about as often too wide as too narrow.", "r²SCAN+U can choose the wrong magnetic order, or give one to a crystal that really has none."], "caution": "Some of these results are doubtful; see the notes after them.", "values": {"electron_mass_mₑ": 0.42, "electron_masses_by_direction_mₑ": {"in the ab plane": 0.49, "along c": 0.33}, "electron_density_of_states_mass_mₑ": 0.42, "effective_density_of_conduction_states_at_300_K_per_cm3": 6.7e+18, "distance_to_the_next_conduction_band_of_its_spin_eV": 0.73, "hole_mass_mₑ": 2.9, "hole_masses_by_direction_mₑ": {"in the ab plane": 2.2, "along c": 6.3}, "hole_density_of_states_mass_mₑ": 4.9, "effective_density_of_valence_states_at_300_K_per_cm3": 2.7e+20, "distance_to_the_next_valence_band_of_its_spin_eV": 0.0}, "structure": {"cell": {"a": 3.168, "c": 12.535}, "sites": [["Ag", "2d", "1/3", "2/3", 0.2431], ["Fe", "1a", 0, 0, 0], ["In", "1b", 0, 0, 0.5], ["O", "2d", "1/3", "2/3", 0.0772], ["O", "2d", "1/3", "2/3", 0.4097]], "relaxed_in": "r²SCAN+U (U = 2.5 eV on Fe)", "starting_structure": "a calculated one from the Open Quantum Materials Database"}, "ground_state": {"method": "r²SCAN+U", "program": "dft", "energy_above_hull_meV_per_atom": 28, "magnetic_order": "antiferromagnetic"}, "notes_on_the_results": {"notes": ["The gap of these bands, 1.06 eV, is well under HSE06's, 1.94, but HSE06 can overstate the gaps of such compounds, so either may be the nearer.", "The remaining notes are on the crystal's structure and ground state.", "In its magnetic order, a distortion shifts atoms by up to 0.01 Å, which is averaged out in the structure that is given."]}, "run_times": {"this_property": ["r²SCAN+U single point with band energies, 8 runs (32 atoms, 144 k-points, spin-polarised): from 55 s (bands at 39 k-points) to 3.5 min (bands at 265 k-points) on 16 vCPUs (AMD EPYC), summing to 18 min.", "BoltzTraP2, band interpolation and Boltzmann transport (32 atoms, 14 bands, 787 irreducible k-points): 30 s on 4 vCPUs (AMD EPYC).", "Together these used 4.8 vCPU-hours."]}}